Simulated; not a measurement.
{"formula": "Mg10Si3O14(OH)4", "space_group": "Pnnm", "property": "relaxed structure and ground state", "method": {"name": "SCAN", "program": "VASP 6.6.1", "in_general": "The crystal is relaxed with density functional theory in VASP, a plane-wave PAW code, using SCAN, a meta-GGA functional, with spin. DFT starts from a learned potential's guess (PET-MAD or PET-OMat) where that lies near the starting structure, and from the starting structure too where the guess goes far. A few collinear magnetic orders are tried wherever a moment survives, and the relaxation keeps the starting symmetry unless such an order lowers it. All this is at 0 K, for perfectly ordered crystals, without zero-point energy, spin–orbit coupling, a Hubbard U or long-range dispersion forces. VASP gives the energies, forces and stresses, and our own optimiser moves the atoms and the cell, with the stress corrected for the finite cutoff."}, "values": {"volume_Å3_per_atom": 8.78, "density_g_per_cm3": 3.35, "formation_energy_eV_per_atom": -2.747, "band_gap_eV": 6.13, "least_direct_gap_eV": 6.13, "magnetic_order": "none"}, "structure": {"cell": {"a": 5.078, "b": 13.925, "c": 8.688}, "sites": [["Mg", "4e", 0, 0, 0.3416], ["Mg", "4f", 0, 0.5, 0.3215], ["Mg", "4g", 0.3317, 0.1737, 0], ["Mg", "8h", 0.1579, 0.8234, 0.1759], ["H", "8h", 0.0778, 0.1911, 0.3978], ["Si", "2a", 0, 0, 0], ["Si", "4g", 0.0145, 0.3762, 0], ["O", "4g", 0.0076, 0.2583, 0], ["O", "4g", 0.294, 0.5859, 0], ["O", "4g", 0.305, 0.9207, 0], ["O", "8h", 0.0177, 0.2475, 0.3415], ["O", "8h", 0.1451, 0.0733, 0.1454], ["O", "8h", 0.1682, 0.4137, 0.1568]], "relaxed_in": "SCAN", "starting_structure": "a published one from the Crystallography Open Database, whose coordinates are uncertain", "before_relaxation": {"space_group": "Pnn2", "cell": {"a": 5.109, "b": 14.024, "c": 8.733}, "sites": [["Mg", "2a", 0, 0, 0], ["Mg", "2a", 0, 0, 0.317], ["Mg", "2b", 0, 0.5, 0.3339], ["Mg", "2b", 0, 0.5, 0.9755], ["Mg", "4c", 0.1539, 0.176, 0.8383], ["Mg", "4c", 0.1642, 0.1775, 0.4873], ["Mg", "4c", 0.1721, 0.3269, 0.1572], ["H", "4c", 0.1, 0.8, 0.0625], ["H", "4c", 0.18, 0.73, 0.2125], ["Si", "2a", 0, 0, 0.6548], ["Si", "4c", 0.0141, 0.6234, 0.6574], ["O", "4c", 0.0048, 0.7402, 0.6555], ["O", "4c", 0.012, 0.7552, 0.0005], ["O", "4c", 0.022, 0.7505, 0.3174], ["O", "4c", 0.144, 0.924, 0.5094], ["O", "4c", 0.147, 0.9298, 0.8006], ["O", "4c", 0.153, 0.5855, 0.5026], ["O", "4c", 0.185, 0.5889, 0.8146], ["O", "4c", 0.1931, 0.5783, 0.1575], ["O", "4c", 0.2088, 0.9153, 0.1689]]}}, "measured": ["Measured at an unlisted temperature: a = 5.089 Å, b = 13.968 Å and c = 8.696 Å (Pacalo and Parise, American Mineralogist 77, 681, 1992; COD 9001445). That crystal was made under high pressure. The relaxed volume is 0.6% smaller. In the measured cell, the relaxed fractional coordinates put every atom but H within 0.02 Å of its measured place, and every H within 0.11 Å. A measured place of H is often rough, above all where it was found with X-rays, which hardly see H and put it too near the atom that it is bonded to.", "The calculation began from the structure of COD 9007379 (Koch-Müller et al., Physics and Chemistry of Minerals, 2005)."], "notes_on_the_results": {"notes": ["Relaxed Mg₁₀Si₃O₁₄(OH)₄: space group Pnnm, 70 atoms in the primitive cell, 8.78 Å³ per atom, 3.35 g/cm³", "The crystal began in space group Pnn2 with 70 atoms in the primitive cell, and ended within 0.03 Å of this higher symmetry.", "Neighbours: Mg1, Mg2 and Mg3 have 6 O at 2.00 to 2.27 Å [MgO₆ octahedron, uneven bonds, angles 73 to 100°]. Mg4 has 6 O at 1.96 to 2.18 Å [MgO₆ octahedron, uneven bonds, angles 75 to 100°]. H has 1 O at 0.97 Å, and faces 1 O at 1.83 Å (O–H···O 177°). Si1 has 6 O (4 at 1.78 and 2 at 1.90 Å) [SiO₆ octahedron]. Si2 has 4 O (1 at 1.64 and 3 at 1.65 Å) [SiO₄ tetrahedron]. O1 and O6 have 1 Si at 1.64 to 1.65 Å and 3 Mg at 2.02 to 2.11 Å. O2 has 1 Si at 1.65 Å and 2 Mg at 2.10 Å. O3 has 1 Si at 1.90 Å and 5 Mg (2 at 2.15, 2 at 2.18 and 1 at 2.27 Å). O4 has 1 H at 0.97 Å and 3 Mg (2 at 1.96 and 1 at 2.00 Å). O5 has 1 Si at 1.78 Å and 4 Mg (1 at 2.09, 1 at 2.11 and 2 at 2.12 Å). The shortest Mg–Mg distance is 2.75 Å, Mg–Si 2.95 Å and Si–Si 3.45 Å.", "DFT ends in this structure both from the starting structure and from a learned potential's guess.", "Formation energy: −2.747 eV per atom, from hcp Mg (space group P6_3/mmc), H₂ molecules, Si (space group Fd-3m) and O₂ molecules.", "Magnetism: no moments survive from a start with parallel spins.", "Band gap (SCAN): 6.13 eV, direct, at Γ."]}, "run_times": {"this_calculation": ["The learned potential PET-MAD, first guess at the structure, which DFT may not use (70 atoms): 20 s on 4 vCPUs (AMD EPYC).", "VASP, SCAN single point, 2 runs (70 atoms, 12 k-points, spin-polarised, light settings): 10 min each on 16 vCPUs (AMD EPYC).", "The learned potential PET-OMat, finite-difference Hessian to precondition DFT's relaxation, 3 runs (70 atoms): 29 to 33 s each on 4 vCPUs (Intel Xeon), summing to 95 s.", "VASP, SCAN relaxation, 3 runs (70 atoms): from 18 min (36 k-points, 3 steps) to 58 min (6 k-points, 17 steps) on 16 vCPUs (AMD EPYC), summing to 2.2 h.", "VASP, SCAN single point with band energies (70 atoms, 16 k-points, bands at 51 k-points): 32 min on 16 vCPUs (AMD EPYC).", "Together these used 49 vCPU-hours."]}}